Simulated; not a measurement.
{"formula": "Sr2La6Cu3TiO16", "space_group": "Cmmm", "property": "electric field gradients and quadrupole couplings", "method": {"name": "r²SCAN+U (U = 3 eV on Cu and 1.4 eV on Ti)", "program": "dft", "known_error": "In our tests on 74 crystals, none a known magnet or with a U, 83 quadrupole couplings lay typically 10% from the measured ones, but small ones can be far off, and in four salts with nearly degenerate d orbitals Fe's Mössbauer splittings were mostly 1.6 to 3 times too large."}, "notes": ["The gradients are for atoms at rest. Vzz is the tensor's principal value of largest size. A coupling is the size of eQVzz/h, for the isotope's tabulated quadrupole moment Q (Stone, IAEA, INDC(NDS)-0833, 2021). A site's number counts its element's sites in the structure's order.", "The gradients are those of the magnetic state, whose order, uneven filling of the orbitals or slight distortion can give a site a gradient or an asymmetry that the structure's symmetry forbids. Where it makes a site's atoms differ, the largest is given. An NQR line leaves out the hyperfine field of that order, which would split it.", "The remaining notes are on the crystal's structure and ground state.", "In our tests on ten oxides and oxychlorides of divalent Cu, the gap in r²SCAN with a U missed measured ones by 0.4 eV on average, and was from 1.0 too narrow to 0.4 too wide.", "r²SCAN+U can choose the wrong magnetic order, or give one to a crystal that really has none."], "caution": "The crystal's structure or ground state is in some doubt; see the notes after the results.", "structure": {"cell": {"a": 5.398, "b": 13.07, "c": 10.796}, "sites": [["Sr", "4i", 0, 0.1435, 0], ["La", "4j", 0, 0.1385, 0.5], ["La", "8n", 0, 0.36, 0.2561], ["Cu", "2c", 0.5, 0, 0.5], ["Cu", "4k", 0, 0, 0.2486], ["Ti", "2b", 0.5, 0, 0], ["O", "4i", 0, 0.3422, 0], ["O", "4j", 0, 0.3169, 0.5], ["O", "8n", 0, 0.1851, 0.259], ["O", "8o", 0.2494, 0, 0.375], ["O", "8o", 0.2543, 0, 0.1261]], "relaxed_in": "r²SCAN+U (U = 3 eV on Cu and 1.4 eV on Ti)", "starting_structure": "a calculated one from the Materials Project"}, "values": {"sites": {"Sr": {"Vzz_1e21_V_per_m2": 3.6, "asymmetry": 0.56, "isotope": "87Sr", "quadrupole_coupling_size_MHz": 26.6, "highest_NQR_line_MHz": 4.31}, "La1": {"Vzz_1e21_V_per_m2": -16.1, "asymmetry": 0.46, "isotope": "139La", "quadrupole_coupling_size_MHz": 80.2, "highest_NQR_line_MHz": 16.8}, "La2": {"Vzz_1e21_V_per_m2": -18.9, "asymmetry": 0.07, "isotope": "139La", "quadrupole_coupling_size_MHz": 93.9, "highest_NQR_line_MHz": 20.1}, "Cu1": {"Vzz_1e21_V_per_m2": -13.3, "asymmetry": 0.02, "Vzz_axis": "along b", "isotope": "63Cu", "quadrupole_coupling_size_MHz": 70.8, "highest_NQR_line_MHz": 35.4}, "Cu2": {"Vzz_1e21_V_per_m2": -13.8, "asymmetry": 0.01, "Vzz_axis": "along b", "isotope": "63Cu", "quadrupole_coupling_size_MHz": 73.7, "highest_NQR_line_MHz": 36.8}, "Ti": {"Vzz_1e21_V_per_m2": 5.85, "asymmetry": 0.16, "isotope": "49Ti", "quadrupole_coupling_size_MHz": 34.9, "highest_NQR_line_MHz": 7.47}, "O1": {"Vzz_1e21_V_per_m2": -1.03, "asymmetry": 0.2, "isotope": "17O", "quadrupole_coupling_size_MHz": 0.635, "highest_NQR_line_MHz": 0.189}, "O2": {"Vzz_1e21_V_per_m2": -2.33, "asymmetry": 0.37, "isotope": "17O", "quadrupole_coupling_size_MHz": 1.45, "highest_NQR_line_MHz": 0.423}, "O3": {"Vzz_1e21_V_per_m2": -2.71, "asymmetry": 0.07, "isotope": "17O", "quadrupole_coupling_size_MHz": 1.68, "highest_NQR_line_MHz": 0.503}, "O4": {"Vzz_1e21_V_per_m2": 7.36, "asymmetry": 0.4, "isotope": "17O", "quadrupole_coupling_size_MHz": 4.55, "highest_NQR_line_MHz": 1.33}, "O5": {"Vzz_1e21_V_per_m2": 3.22, "asymmetry": 0.77, "isotope": "17O", "quadrupole_coupling_size_MHz": 2.0, "highest_NQR_line_MHz": 0.548}}}, "ground_state": {"method": "r²SCAN+U", "program": "dft", "energy_above_hull_meV_per_atom": 23, "magnetic_order": "antiferromagnetic"}, "notes_on_the_results": {"notes": ["By Löwdin's projections, Cu1's d orbitals hold 9.32 electrons, and dxy + dx²−y² − (dxz + dyz)/2 − dz² is −0.58, with z along the axis of Vzz; Cu2's d orbitals hold 9.29 electrons, and dxy + dx²−y² − (dxz + dyz)/2 − dz² is −0.61, with z along the axis of Vzz. These counts move charge from anions to cations, so they compare only between sites with like neighbours, and to about 0.03 electron. A positive imbalance makes Vzz more positive, but uneven p orbitals, which aren't counted, often outweigh it.", "The remaining notes are on the crystal's structure and ground state.", "The electrons with a U may settle in several states, and this is the lowest that a search found in this cell."]}, "run_times": {"this_property": ["r²SCAN+U single point with electric field gradients (56 atoms, 80 k-points, spin-polarised): 89 s on 16 vCPUs (AMD EPYC).", "r²SCAN+U single point (56 atoms, 80 k-points, spin-polarised): 2.0 min on 16 vCPUs (AMD EPYC).", "Together these used 55 vCPU-minutes."]}}